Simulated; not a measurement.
{"formula": "US4Cl", "space_group": "P-1", "property": "orbital make-up of the electronic states", "method": {"name": "r²SCAN+rVV10, with Löwdin's projections of the states", "program": "our DFT code", "known_error": "In our tests on 61 crystals, our DFT code and VASP agreed within 0.05 eV on a centre and 1 point on a share nine times in ten, but another choice of orbitals often changes a share by 10 to 60% of itself, and typically moves a centre by 0.1 eV, or by 0.3 for an early metal's d and 0.7 for a metal's p."}, "notes": ["Our DFT code projects the states on free atoms' orbitals, made orthogonal by Löwdin's method, and our own script averages over energy, so counts and shares are approximate.", "A shell's centre is the mean energy of the middle 80% of its filled states, over all its element's atoms, and its marks are the means around their 10% and 90% points. Its count includes its share of the bonds, so a formally empty shell has one too.", "Energies are from the valence-band top, and states are counted down to −12 eV, or −17 for U 6d, S 3p and Cl 3p. A shell may have gaps between its marks, so its centre is a mean and needn't be a level. Weight in a distant band can pull a mark far out, and the centre too.", "In reality the 5f states of U are much changed by spin–orbit coupling and by correlation, which are left out, so their figures are only a rough guide.", "The shares of the highest filled and the lowest empty state are means over any states that are degenerate with them. Those within 0.3 eV can differ, since a flatter band nearby can outweigh that state.", "The rest of the states lies in shells that aren't named, such as most elements' outer s, or in no orbital, as between the atoms. Most metals' empty p shells aren't projected on, so their neighbours' counts and shares take in part of that weight.", "The d shell of U is wide enough to take in part of the neighbours' states, so its weight in the filled states can be too high.", "The remaining notes are on the crystal's structure and ground state.", "A partly filled 5f shell has several states in r²SCAN, and a calculation can end in one that is up to 0.1 eV per atom above the lowest, with another gap and another ranking of the magnetic orders. An order of the 5f electrons can distort a crystal far more here than it really does: in our tests it strained a cubic one by 3.5%.", "The ground state's moments on uranium are the spins alone, without the orbital moments that spin–orbit coupling brings. The real moments on uranium, and their order, may be quite different, or they may vanish.", "r²SCAN puts the filled 5f levels of uranium too high and the empty ones too low, so the real gap may be much wider than r²SCAN's.", "With spin–orbit coupling a gap in r²SCAN+rVV10 is usually too narrow, so it needn't be nearer the real one than the gap without.", "r²SCAN+rVV10 can choose the wrong magnetic order, or give one to a crystal that really has none."], "caution": "The crystal's structure or ground state is in some doubt; see the notes after the results.", "structure": {"cell": {"a": 3.734, "b": 5.786, "c": 6.961, "alpha": 75.71, "beta": 75.07, "gamma": 89.75}, "sites": [["U", "1a", 0, 0, 0], ["S", "2i", 0.3416, 0.0987, 0.27], ["S", "2i", 0.3972, 0.7466, 0.2791], ["Cl", "1c", 0, 0.5, 0]], "relaxed_in": "r²SCAN+rVV10", "starting_structure": "a guess, made by putting other elements into another crystal's structure, and relaxing or resizing it with learned potentials"}, "values": {"filled_shells": {"U 6d": {"electrons_per_atom": 2.6, "centre_eV": null, "lower_mark_eV": null, "upper_mark_eV": -1.1}, "U 5f": {"electrons_per_atom": 2.8, "centre_eV": -1.16, "lower_mark_eV": -3.4, "upper_mark_eV": -0.3}, "S 3p": {"electrons_per_atom": 4.1, "centre_eV": -3.3, "lower_mark_eV": null, "upper_mark_eV": -0.9}, "Cl 3p": {"electrons_per_atom": 5.4, "centre_eV": -2.76, "lower_mark_eV": -4.8, "upper_mark_eV": -1.1}}, "shares_within_0.3_eV_of_the_valence_band_top_percent": {"U 5f": 71, "S 3p": 17, "Cl 3p": 6, "U 6d": 5, "the rest": 1}, "shares_within_0.3_eV_of_the_conduction_band_bottom_percent": {"U 5f": 88, "S 3p": 8, "Cl 3p": 2, "U 6d": 1, "the rest": 1}, "shares_of_the_highest_filled_state_percent": {"U 5f": 91, "S 3p": 6, "Cl 3p": 2, "the rest": 1}, "shares_of_the_lowest_empty_state_percent": {"U 5f": 89, "S 3p": 9, "Cl 3p": 1, "the rest": 1}}, "ground_state": {"method": "r²SCAN+rVV10", "program": "our DFT code", "energy_above_hull_meV_per_atom": 45, "magnetic_order": "antiferromagnetic", "kind_of_order_is_decided_in_this_method": false}, "notes_on_the_results": {"notes": ["Part of U 6d lies far down, among the s bands, which pull its lower mark down to −14.3 eV, and can pull its centre too, which comes out at −5.21 eV, so neither is given as a value.", "Part of S 3p lies far down, among the s bands, which pull its lower mark down to −6.3 eV, so that isn't given as a value.", "The remaining notes are on the crystal's structure and ground state.", "The crystal's relaxation began in space group C2/c with 12 atoms in the primitive cell, and didn't keep that symmetry.", "The magnetic order is undecided, since the lowest states are too close to rank with confidence.", "The gap depends on the order: in r²SCAN+rVV10 and on the same k-points, another state, with a net moment of 1.0 μB per formula unit, has a gap that is 0.16 eV narrower."]}, "run_times": {"this_property": ["Our DFT code, r²SCAN+rVV10 single point with density of states (24 atoms, 60 k-points, 360-point k-mesh for the density of states, spin-polarised): 4.5 min on 16 vCPUs (Intel Xeon)."]}}